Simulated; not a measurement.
{"formula": "BaCuScTeS2", "space_group": "Cmcm", "property": "spin–orbit splittings at the band edges", "method": {"name": "r²SCAN with spin–orbit coupling", "program": "dft", "known_error": "In our tests on 11 semiconductors with no atom heavier than tellurium, r²SCAN's split-off energies were typically 5% under the measured ones (in Carrier and Wei, arXiv:cond-mat/0403409), while its gaps are usually too narrow, and its spin splittings have had only one test against measurement (Sakano et al., arXiv:1205.3005)."}, "notes": ["The bands, and so the gap, were made self-consistent with spin–orbit coupling, with no atom moved.", "The crystal has an inversion, which with time reversal keeps every level twofold, so no band's spins are split.", "Coordinates of k are in the reciprocal axes of the conventional cell.", "The remaining notes are on the crystal's structure and ground state.", "r²SCAN+rVV10 puts Cu's and Ag's filled d levels too high, so such a compound's gap is typically 0.6 to 1.1 eV too narrow, and can close."], "structure": {"cell": {"a": 3.984, "b": 14.311, "c": 10.481}, "sites": [["Ba", "4c", 0, 0.2195, 0.25], ["Cu", "4c", 0, 0.5264, 0.25], ["Sc", "4a", 0, 0, 0], ["Te", "4c", 0, 0.9121, 0.25], ["S", "8f", 0, 0.387, 0.5656]], "relaxed_in": "r²SCAN+rVV10", "starting_structure": "a calculated one from the Open Quantum Materials Database"}, "values": {"r²SCAN_gap_without_the_coupling_eV": 0.48, "r²SCAN_gap_with_the_coupling_eV": 0.44, "valence_top_at": "Γ", "conduction_bottom_at": "zone-boundary point k = (0, 1, 0)", "valence_spin_splitting_meV": 0, "valence_spin_splitting_coefficient_α_eV_Å": 0, "conduction_spin_splitting_meV": 0, "conduction_spin_splitting_coefficient_α_eV_Å": 0}, "ground_state": {"method": "r²SCAN+rVV10", "program": "dft", "energy_above_hull_meV_per_atom": 86, "magnetic_order": "none"}, "notes_on_the_results": {"notes": ["Without the coupling, neither edge is a threefold level that lies clear of the other bands, so no split-off energy is given."]}, "run_times": {"this_property": ["r²SCAN single point, 2 runs (12 atoms): 8 s (48 k-points) and 15 s (144 k-points) on 4 vCPUs (AMD EPYC).", "r²SCAN single point with band energies (12 atoms, 96 k-points, bands at 99 k-points): 14 s on 16 vCPUs (AMD EPYC).", "r²SCAN single point with band energies (12 atoms, 96 k-points, bands at 8 k-points): 20 s on 4 vCPUs (AMD EPYC).", "r²SCAN+SOC single point with band energies (12 atoms, 81 k-points, with a search for the band edges over many further k-points): 19 s on 16 vCPUs (AMD EPYC).", "Together these used 12 vCPU-minutes."]}}